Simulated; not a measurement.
{"formula": "Sr3IrO6", "space_group": "P2_1/c", "property": "surface energy and band edges", "of": {"face": "(0 1 0)", "termination": "O, with O at 0.53 Å beneath it as cut"}, "method": {"name": "r²SCAN on a slab, with HSE06 for the band edges that are marked so", "program": "dft"}, "notes": ["The cut isn't flat, but goes round some atoms.", "The cut breaks 24.7 Sr–O (2.41 to 3.02 Å) bonds per nm², for the two new faces together.", "The slab is bare and stoichiometric. A learned potential (PET-OMat) chose its cut and starting positions, from which r²SCAN relaxed it, with its middle held.", "The values leave out spin–orbit coupling.", "The remaining notes are on the crystal's structure and ground state.", "With spin–orbit coupling a gap in r²SCAN is usually too narrow, so it needn't be nearer the real one than the gap without.", "The magnetic orders were compared without spin–orbit coupling, which is strong on Ir, and can change which is lowest.", "r²SCAN can choose the wrong magnetic order, or give one to a crystal that really has none."], "caution": "Some of these results are doubtful; see the notes after them.", "structure": {"cell": {"a": 5.817, "b": 6.055, "c": 10.133, "beta": 124.63}, "sites": [["Sr", "2a", 0, 0, 0], ["Sr", "4e", 0.263, 0.0536, 0.7477], ["Ir", "2d", 0.5, 0, 0.5], ["O", "4e", 0.1819, 0.0416, 0.2812], ["O", "4e", 0.2764, 0.6765, 0.0455], ["O", "4e", 0.3919, 0.2355, 0.0608]], "relaxed_in": "r²SCAN", "starting_structure": "a calculated one from the Open Quantum Materials Database", "slab": {"atoms": 60, "thickness_A": 18.2, "surface_cell": {"a": 5.82, "b": 8.34, "gamma": 90.4}}}, "values": {"surface_energy_J_per_m2": null, "ionisation_energy_eV": null, "electron_affinity_eV": null}, "ground_state": {"method": "r²SCAN", "program": "dft", "energy_above_hull_meV_per_atom": 14, "magnetic_order": "antiferromagnetic"}, "notes_on_the_results": {"notes": ["The slab, or the cell that it's set against, may not have kept the crystal's state of spins and orbitals, since the slab has under a quarter of that cell's gap. So its figures are unreliable, and none is given as a value.", "The remaining notes are on the crystal's structure and ground state.", "The crystal lies 14 meV per atom above another structure of this formula, one built by analogy with a form of Sr₃WO₆, in space group P1.", "Without a U, the gap in r²SCAN of a compound with moments on an open d shell can be several times too narrow."], "on_the_method": {"known_error": "None applies, since it gives no value."}}, "run_times": {"this_property": ["The learned potential PET-OMat, first guess at the structure, which DFT may not use (20 atoms): 10 s on 4 vCPUs (AMD EPYC).", "The learned potential PET-OMat, screening and relaxations of candidate slabs, 3 runs (at most 96 atoms): from 2.1 min (1 face) to 10 min (14 faces) on 16 vCPUs (AMD EPYC), summing to 15 min.", "r²SCAN single point, 16 runs (spin-polarised): from 20 s (20 atoms, 120 k-points) to 2.5 min (60 atoms, 25 k-points, cell with vacuum) on 16 vCPUs (AMD EPYC), summing to 21 min.", "r²SCAN single point, 2 runs (20 atoms, spin-polarised): 3 s (120 k-points) and 3 s (5×5×5 k-mesh) on one H100 GPU.", "r²SCAN single point (40 atoms, 25 k-points, spin-polarised, cell with vacuum): 7.6 min on 4 vCPUs (Intel Xeon Platinum 8259CL).", "r²SCAN relaxation in a fixed cell, 9 runs (spin-polarised, cell with vacuum): from 94 s (40 atoms, 12 k-points, 6 steps) to 3.4 min (60 atoms, 12 k-points, 8 steps) on 16 vCPUs, summing to 20 min.", "r²SCAN relaxation in a fixed cell (40 atoms, 12 k-points, spin-polarised, cell with vacuum, 6 steps): 6 s on one H100 GPU.", "r²SCAN single point with band energies, 7 runs (spin-polarised): from 10 s (20 atoms, 24 k-points, bands at 1 k-point) to 4.4 min (60 atoms, 25 k-points, bands at 29 k-points, cell with vacuum) on 16 vCPUs (AMD EPYC), summing to 19 min.", "HSE06 single point with band energies (20 atoms, 24 k-points, bands at 5 k-points, spin-polarised): 46 s on 16 vCPUs (AMD EPYC).", "HSE06 single point, 5 runs (40 atoms, spin-polarised, cell with vacuum): from 23 min to 30 min (both of those: 6 k-points) on 16 vCPUs (AMD EPYC), summing to 2.1 h.", "Together these used 54 vCPU-hours and 12 s of an H100.", "These runs were for 5 cuts of its faces together."]}}